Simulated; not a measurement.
{"formula": "Ba4SrSn3O12", "space_group": "Im-3m", "property": "Mössbauer parameters", "of": {"nucleus": "119Sn"}, "method": {"name": "r²SCAN", "program": "dft", "known_error": "In our tests its isomer shifts missed 27 measured ones by 0.12 mm/s on average, and its splittings were typically a quarter off, and too large for tin(II)."}, "notes": ["The parameters are for atoms at rest. Velocities are for the γ ray of 23.87 keV. The splitting has the sign of eQVzz, for the excited level's tabulated quadrupole moment Q of −132 mb (Stone, IAEA, INDC(NDS)-0833, 2021).", "The hyperfine field rests on the calculated magnetic order, leaves out its orbital and dipolar parts, and isn't given as a value. At Sb in Pd₂MnSb it was 15% too large (Phys. Rev. C 13, OSTI 7362589).", "The isomer shift is against CaSnO₃ or SnO₂, from the density at the nucleus by a straight line that is fitted to the measured shifts of 27 sites. How well it ranks similar crystals hasn't been tested.", "Spin–orbit coupling is left out, which can move the gradients at and beside Sn. In our tests it moved some heavy elements' by next to nothing, and Bi's in Bi₂Se₃ by over half.", "The gradients are those of the magnetic state, whose order, uneven filling of the orbitals or slight distortion can give a site a gradient or an asymmetry that the structure's symmetry forbids.", "The remaining notes are on the crystal's structure and ground state.", "r²SCAN can give a metal moments that are too large, or that the real one lacks, and can choose the wrong order."], "caution": "The crystal's structure or ground state is in some doubt; see the notes after the results.", "structure": {"cell": {"a": 8.549}, "sites": [["Ba", "8c", 0.25, 0.25, 0.25], ["Sr", "2a", 0, 0, 0], ["Sn", "6b", 0, 0.5, 0.5], ["O", "12d", 0.25, 0, 0.5], ["O", "12e", 0.2718, 0, 0]], "relaxed_in": "r²SCAN", "starting_structure": "a calculated one from the Alexandria database"}, "values": {"sites": {"Sn": {"isomer_shift_mm_per_s": 0.25, "quadrupole_splitting_mm_per_s": 1.98, "Vzz_1e21_V_per_m2": -23.8, "asymmetry": 0, "Vzz_axis": "along ⟨100⟩ (towards a neighbouring O)", "contact_hyperfine_field_T": null}}}, "ground_state": {"method": "r²SCAN", "program": "dft", "energy_above_hull_meV_per_atom": 126, "magnetic_order": "ferromagnetic", "kind_of_order_is_decided_in_this_method": false}, "notes_on_the_results": {"notes": ["At Sn the calculation gives a contact hyperfine field of −10.9 T, counted as positive along the crystal's net spin moment.", "By Löwdin's projections, Sn's valence shell holds 0.79 s and 1.50 p electrons, of which the p orbital along the axis of Vzz holds 0.52 electrons, and the two across it 0.49 each on average. These counts move charge from anions to cations, so they compare only between sites with like neighbours, and to about 0.03 electron. In our tests an imbalance of under 0.2 electron followed the gradient poorly. In a few test crystals an s electron was worth about +3.6 mm/s of shift, and a p electron −0.4.", "The remaining notes are on the crystal's structure and ground state.", "The magnetic order is undecided, since the lowest states are too close to rank with confidence.", "The ground state's Fermi level lies about 0.3 eV below a gap of about 3.6 eV, with 2 holes between them for every 20 atoms. The crystal's carriers and moments are those of holes in its anions' p bands. A functional without exact exchange spreads such holes too far, and so can a hybrid on the same symmetric structure. A real crystal would probably trap them, on single anions or in bonds between two, and not be a magnetic metal."]}, "run_times": {"this_property": ["r²SCAN single point with electric field gradients, 2 runs (20 atoms, spin-polarised): 13 s (7×7×7 k-mesh) and 27 s (9×9×9 k-mesh) on 16 vCPUs (Intel Xeon).", "r²SCAN single point (20 atoms, 256 k-points, spin-polarised): 13 s on 16 vCPUs (AMD EPYC).", "Together these used 14 vCPU-minutes."]}}